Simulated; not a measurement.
{"formula": "K2CuMnCl5", "space_group": "Cmc2_1", "property": "Bader charges", "method": {"name": "r²SCAN+U+rVV10 (U = 1.7 eV on Mn), with Bader's analysis of the density", "program": "our DFT code", "known_error": "In our tests on over 100 crystals, our DFT code's and VASP's mean charges of an element differed by 0.01 e in the median, and by about 0.3 e at most, in perchlorates, where our DFT code's match a calculation with all the electrons."}, "notes": ["Sites are numbered by element in the order of the structure's list, and are given only where an element's atoms differ by 0.05 e or more.", "A Bader charge is not an oxidation state: in a salt it's usually smaller, and in an alloy it also counts how the atoms share the space.", "Our own script averages the atoms' charges, and gives any maximum of the density on a bond between two like atoms of a non-metal or metalloid to those atoms.", "The remaining notes are on the crystal's structure and ground state.", "r²SCAN binds monovalent Cu in halides too weakly against divalent Cu and the metal, by 0.3 to 0.5 eV for each Cu atom in our tests against measurement. So it makes the real CuCl, CuBr and CuI unstable, and halides with less Cu too stable.", "In our tests on five chlorides and bromides, the gap in r²SCAN with a U was up to 1.5 eV too narrow.", "r²SCAN+U+rVV10 can choose the wrong magnetic order, or give one to a crystal that really has none."], "caution": "The crystal's structure or ground state is in some doubt; see the notes after the results.", "structure": {"cell": {"a": 3.898, "b": 17.725, "c": 12.458}, "sites": [["K", "4a", 0, 0.1143, 0], ["K", "4a", 0, 0.1287, 0.3762], ["Cu", "4a", 0, 0.4531, 0.247], ["Mn", "4a", 0, 0.2061, 0.6748], ["Cl", "4a", 0, 0.0612, 0.6542], ["Cl", "4a", 0, 0.2907, 0.0384], ["Cl", "4a", 0, 0.3054, 0.314], ["Cl", "4a", 0, 0.345, 0.6857], ["Cl", "4a", 0, 0.5012, 0.4114]], "relaxed_in": "r²SCAN+U+rVV10 (U = 1.7 eV on Mn)", "starting_structure": "a calculated one from the Alexandria database"}, "values": {"mean_charges_e": {"K": 0.85, "Cu": 0.61, "Mn": 1.45, "Cl": -0.76}, "charges_of_unlike_sites_e": {"Cl1": -0.69, "Cl2": -0.78, "Cl3": -0.78, "Cl4": -0.79, "Cl5": -0.74}, "mean_basin_volumes_Å3": {"K": 19.9, "Cu": 15.4, "Mn": 11.6, "Cl": 29.7}}, "ground_state": {"method": "r²SCAN+U+rVV10", "program": "our DFT code", "energy_above_hull_meV_per_atom": 17, "magnetic_order": "antiferromagnetic", "kind_of_order_is_decided_in_this_method": false}, "notes_on_the_results": {"notes": ["The remaining notes are on the crystal's structure and ground state.", "The magnetic order is undecided, since the lowest states are too close to rank with confidence.", "The gap depends on the order: in r²SCAN+U+rVV10 and on the same k-points, another state, with a net moment of 5.0 μB per formula unit, has a gap that is 0.07 eV narrower."]}, "run_times": {"this_property": ["Our DFT code, r²SCAN+U+rVV10 single point with Bader charges (18 atoms, 120 k-points, spin-polarised): 41 s on 16 vCPUs (AMD EPYC)."]}}